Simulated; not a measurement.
{"property": "XPS core-level shifts at a defect", "host": "hexagonal La₂O₃", "formula": "La2O3", "space_group": "P-3m1", "defect": "Hf on a site of La next to an interstitial O", "symbol": "Hf_La–O_i(+1)", "charge": 1, "series": ["Core-level shifts of Hf in hexagonal La₂O₃", "Core-level shifts of the host's atoms around a guest on a site of La next to an interstitial O in hexagonal La₂O₃"], "method": "Every value is calculated by DFT, and not measured, in the plane-wave PAW program VASP 6.6.1. The cell has 120 sites, on a lattice from r²SCAN in our DFT code, with one mean-value k-point, a cutoff of 410 eV and the PAW files Hf_sv_GW, La and O. The start is the lowest state of this charge in an earlier search of many sites, shapes and spins, in r²SCAN and HSE06. Its relaxation is in the meta-GGA r²SCAN, as a closed shell. That state's bonds, charges and core levels are used to choose at most three atoms, within 5.5 Å of the defect. On that structure, r²SCAN, the screened hybrid HSE06 and the GGA PBEsol give each one's binding energy as the difference of two total energies (ΔSCF), without and with a whole core hole. Its electron leaves the cell, the valence electrons relax, and the atoms and the other core electrons are held. The hole has no spin, and there is no spin–orbit coupling. Such an energy holds a constant of the PAW file, so only its shift is given, from a reference in the same supercell. Our own code aligns each cell with the perfect one by its far atoms' core levels, and takes out the potential of a charged defect's images, as Kumagai and Oba's point charges (Phys. Rev. B 89, 195205) in the crystal's calculated static permittivity. Bader charges are from critic2, with the smooth valence density summed in the whole density's basins, so they can differ from all-electron ones. The warm-ups start from neutral atoms' density, which in a charged cell draws a harmless warning from VASP's mixer (BRMIX).", "definitions": "A positive shift is to a higher binding energy. It's that between two peaks of one sample, with one Fermi level, in the limit of few defects. A defect that moves the Fermi level also moves all the peaks together, which isn't counted. A charged defect's own potential is counted, with no screening by free carriers or by a nearby defect of the other sign. The initial-state part is from the Kohn–Sham core level in the ground state, and the screening part is the rest, which is negative where the electrons screen the hole better than at the reference. The final state is the one that an SCF with a closed shell reached, and there are no satellites, widths or intensities. Few atoms lie beside a dilute defect, so a shift doesn't show that its peak could be seen. A small v is a vacancy.", "lab_check": "This method missed its lab check, whose mark was a mean miss of 25%. On 36 shifts of a host's atom with one or two known bonds changed, r²SCAN's mean miss was 0.63 eV, or 56% of the measured shifts' mean size (59% in HSE06 and 52% in PBEsol). Of the 34 that were measured at 0.3 eV or more, it gave 33 the right sign and 1 almost no shift, but it gave the smaller shift of Si–H in silicon the wrong sign. All are lines of O, C, Si, Ge or As, so no metal's line was checked, and none was measured at a lone defect in a bulk crystal. They are of the same bond at a surface, at an interface or in a film, where its strain, screening and charge differ. Our shift was too large in 13 of the 14 where our defect was charged (mostly O–H), and too small in 15 of the 22 where it was neutral. On 6 shifts between two forms of a guest, mostly in heavily doped or implanted samples, r²SCAN's mean miss was 2.55 eV (89%), with every sign right. Most of that miss is from two shifts in SiO₂ between forms of opposite charge, which it made about 2.5 times too large.", "known_error": "In our tests in r²SCAN, a cell about twice as large moved 35 shifts at 16 charged defects by a mean 0.02 eV (1.5% of their mean size) and at most 0.08, and 12 shifts at 6 neutral ones by a mean 0.04 eV (6%) and at most 0.15, at a deep defect in silicon. A cutoff of 600 eV with harder PAW files for the light elements moved 20 shifts by a mean 0.01 eV (0.7%). Like atoms' core levels in the perfect cells differ by up to 0.04 eV, and mostly by under 0.01, so a shift of under 0.1 eV means little. Searching 61 defects again, with three times the random moves, found a lower state at 7 of their 183 stable charges (4%).", "notes": ["In our tests on a few gas molecules, this PAW file for Hf, with its frozen core, made Hf 4f shifts from the HfO₂ molecule's line about 0.3 eV (19%) larger than all-electron ΔSCF's in PySCF."], "lines": [{"line": "Hf 4f", "atom": "Hf2", "which": "the defect's own Hf", "neighbours_in_r²SCAN": "6 O at 2.06 to 2.24 Å", "Bader_charge_in_r²SCAN_e": 2.56, "against": "the line of Hf_La(+1) in the same crystal", "shift_eV": {"r²SCAN": 0.08, "HSE06": 0.08, "PBEsol": 0.08}, "agreement_between_methods": "The three methods agree that it's within 0.1 eV of zero. They span 0.00 eV.", "parts_in_r²SCAN_eV": {"initial_state": 0.1, "screening": -0.02}, "alignment_and_images_included_in_r²SCAN_eV": 0.05, "reference_sites_in_r²SCAN": [{"neighbours": "6 O at 2.11 to 2.17 Å", "Bader_charge_e": 2.59}]}, {"line": "O 1s", "atom": "O1", "which": "part of the defect itself, on no site of O's own or sharing one", "neighbours_in_r²SCAN": "1 O at 1.47 Å, 1 Hf at 2.24 Å and 3 La at 2.50 to 3.11 Å", "Bader_charge_in_r²SCAN_e": -0.76, "against": "the mean line of O's sites in the perfect crystal", "shift_eV": {"r²SCAN": 3.0, "HSE06": 3.12, "PBEsol": 2.86}, "agreement_between_methods": "The three methods agree on the sign. They span 0.26 eV, or 9% of their mean size.", "parts_in_r²SCAN_eV": {"initial_state": 2.59, "screening": 0.41}, "alignment_and_images_included_in_r²SCAN_eV": 0.09, "reference_sites_in_r²SCAN": [{"share": 0.33, "neighbours": "6 La at 2.73 Å", "Bader_charge_e": -1.44, "shift_from_the_mean_eV": -0.26}, {"share": 0.67, "neighbours": "4 La at 2.37 to 2.45 Å", "Bader_charge_e": -1.36, "shift_from_the_mean_eV": 0.13}]}], "structure_in_r²SCAN": {"shape": "One Hf lies 0.41 Å from a 7-fold site of La, with 6 O at 2.06 to 2.24 Å. One O lies 0.89 Å from a 6-fold site of O, with 1 O at 1.47 Å, 1 Hf at 2.24 Å and 3 La at 2.50 to 3.11 Å. Those two atoms are 2.24 Å apart. The site of O that holds O and O is of kind 1 of 2, which has 6 La at 2.73 Å in the perfect crystal.", "largest_force_eV_per_Å": 0.02, "triplet_above_the_closed_shell_at_this_structure_and_k_point_eV": 4.3, "nearest_and_most_shifted_atoms": {"columns": "atom, x, y and z (Å from the defect's middle), Bader charge (e), and initial-state shift (eV; Hf 4f, La 3d and O 1s) from its own site in the perfect crystal, or for one of the defect's own atoms from its reference", "rows": ["O1 -0.704 0.573 -0.660 -0.76 +2.59", "Hf2 0.704 -0.573 0.660 +2.56 +0.10", "O3 -1.792 0.114 -1.532 -0.76 +2.58", "O4 0.641 1.422 1.173 -1.32 +0.34", "O5 2.292 -1.858 0.996 -1.36 +0.34", "O6 -1.023 -1.712 0.850 -1.37 +0.32", "O7 0.642 -0.684 2.742 -1.35 +0.40", "O8 2.150 0.163 -0.850 -1.42 +0.22", "La9 -1.376 2.726 0.417 +2.11 +0.13", "La10 0.561 1.452 -2.683 +2.12 +0.10", "La11 -3.322 -0.790 0.325 +2.11 +0.23", "O12 -3.325 1.496 0.975 -1.36 +0.12", "O13 0.538 -0.791 -3.400 -1.36 +0.06", "O14 0.568 -3.273 -1.351 -1.42 -0.06", "La15 -1.396 -2.007 -2.778 +2.11 -0.04", "O16 0.555 3.721 -1.081 -1.44 +0.12", "La17 4.415 -0.820 0.319 +2.09 +0.26"]}, "references": {"Hf_La(+1)": "One O lies between the sites, with 4 La at 2.30 to 2.57 Å and 3 O at 2.85 to 2.87 Å. One Hf lies on a 7-fold site of La, with 6 O at 2.11 to 2.17 Å. A 4-fold site of O is empty, 1.06 Å from the O and 2.64 Å from the Hf. Those two atoms are 3.70 Å apart. The empty site of O is of kind 2 of 2, which has 4 La at 2.37 to 2.45 Å in the perfect crystal."}, "primitive_cell_Å": ["3.9352 0.0000 0.0000", "-1.9676 3.4080 0.0000", "0.0000 0.0000 6.1270"], "supercell_matrix": [[2, 4, 0], [2, -2, 0], [-1, -2, -2]], "nearest_image_Å": 13.6}, "run_times": ["r²SCAN relaxation in VASP, with core levels and a triplet's single point, 2 runs (120 to 121 atoms): 2,110 to 3,326 s each on 16 vCPUs (AMD EPYC).", "r²SCAN relaxation of the perfect cell in VASP, with core levels (120 atoms): 1,021 s on 16 vCPUs (AMD EPYC).", "r²SCAN single point in VASP, and its Bader charges in critic2, 3 runs (120 to 121 atoms): 481 to 653 s each on 16 vCPUs (AMD EPYC).", "r²SCAN single points without a core hole and with each, in VASP, from a semilocal warm-up, 3 runs (120 to 121 atoms): 1,799 to 3,610 s each on 16 vCPUs (AMD EPYC, Intel Xeon).", "HSE06 single point without a core hole, in VASP, from a semilocal warm-up, 3 runs (120 to 121 atoms): 1,581 to 2,314 s each on 16 vCPUs (Intel Xeon).", "HSE06 single point with a core hole, in VASP, from a semilocal warm-up, 5 runs (120 to 121 atoms): 1,027 to 1,901 s each on 16 vCPUs (AMD EPYC, Intel Xeon).", "PBEsol single points without a core hole and with each, in VASP, from a semilocal warm-up, 3 runs (120 to 121 atoms): 527 to 1,007 s each on 16 vCPUs (AMD EPYC).", "PBEsol single point without a core hole, in VASP, from a semilocal warm-up (120 atoms): 292 s on 16 vCPUs (AMD EPYC)."]}